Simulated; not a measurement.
{"formula": "HfZrGe2Sb2", "space_group": "P4mm", "property": "plasma frequency and Fermi velocity", "method": {"name": "r²SCAN", "program": "The DFT code and BoltzTraP2 26.3.1", "known_error": "In our tests on 28 metals, its plasma frequencies missed the measured ones by 13% in the median and were mostly too high, most of all in the magnets Fe and FeSn, at 1.7 and 2.6 times the measured."}, "notes": ["BoltzTraP2 interpolated the bands from 165 irreducible k-points. The sums over the Fermi surface are at 300 K, without spin–orbit coupling. The plasma frequency is Drude's, unscreened. All electrons are taken to have one mean free path λ, which isn't calculated. Correlations that make electrons heavier are left out."], "values": {"plasma_frequency_eV": 4.54, "rms_fermi_velocity_1e5_m_per_s": 7.3, "resistivity_times_mean_free_path_1e-16_ohm_m2": 18.4, "lowest_plasma_frequency_eV": 2.48, "highest_plasma_frequency_eV": 5.28, "resistivity_times_mean_free_path_along_best_axis_1e-16_ohm_m2": 13.8, "resistivity_times_mean_free_path_along_worst_axis_1e-16_ohm_m2": 55.1}, "structure": {"cell": {"a": 3.811, "c": 8.649}, "sites": [["Hf", "1a", 0, 0, 0], ["Zr", "1b", 0.5, 0.5, 0.4979], ["Ge", "2c", 0.5, 0, 0.2473], ["Sb", "1a", 0, 0, 0.639], ["Sb", "1b", 0.5, 0.5, 0.8621]], "relaxed_in": "r²SCAN", "starting_structure": "a calculated one from the Open Quantum Materials Database"}, "ground_state": {"method": "r²SCAN", "program": "dft", "energy_above_hull_meV_per_atom": 1, "magnetic_order": "none"}, "notes_on_the_results": {"notes": ["The plasma frequency is 5.28 eV in the ab plane and 2.48 along c, with a root mean square of 4.54. On their own k-mesh, these sums have 0.31 states per eV and atom at the Fermi level.", "The resistivity times λ is 13.8 × 10⁻¹⁶ Ω m² in the ab plane and 55.1 along c, with a harmonic mean of 18.4."]}, "run_times": {"this_property": ["r²SCAN single point with band energies, 2 runs (6 atoms, 384 k-points): 19 s (bands at 72 k-points) and 27 s (bands at 165 k-points) on 4 vCPUs (AMD EPYC).", "r²SCAN single point with band energies (6 atoms, 384 k-points, bands at 320 k-points): 13 s on 16 vCPUs (AMD EPYC).", "BoltzTraP2, band interpolation and Boltzmann transport, 2 runs (6 atoms): 5 s (3 bands, 72 irreducible k-points) and 6 s (4 bands, 165 irreducible k-points) on 4 vCPUs (AMD EPYC).", "Together these used 7.3 vCPU-minutes."]}}